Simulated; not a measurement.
{"formula": "CaY2SnO6", "space_group": "R-3", "property": "refractive index and optical absorption", "method": {"name": "r²SCAN by independent particles, moved to HSE06's gap, without excitons, local fields, phonons or spin–orbit coupling", "program": "dft", "known_error": "In our tests on 54 crystals with direct gaps over 1.2 eV, it missed the refractive index measured below the gap by 3% on average, while Abbe numbers were about a quarter too high, and absorption near the edge was often only half the measured."}, "notes": ["The remaining notes are on the crystal's structure and ground state.", "The gap in r²SCAN is typically 20 to 30% too narrow, by our tests."], "values": {"refractive_index_at_long_wavelengths": 1.88, "electronic_permittivity": 3.53, "refractive_index_at_589_nm": 1.91, "refractive_index_at_589_nm_by_polarisation": {"across c": 1.92, "along c": 1.88}, "birefringence_at_long_wavelengths": 0.043, "birefringence_at_589_nm": 0.045, "abbe_number": 44, "onset_of_direct_absorption_at_1_per_μm_eV": 5.97, "onset_above_band_gap_eV": 0.28, "onset_of_direct_absorption_at_10_per_μm_eV": 6.45, "direct_absorption_at_589_nm_per_μm": 0, "efficiency_of_an_ideal_solar_cell_0.5_μm_thick_by_direct_absorption_percent": 0.0}, "structure": {"cell": {"a": 5.802, "c": 14.476}, "sites": [["Ca", "3a", 0, 0, 0], ["Y", "6c", 0, 0, 0.286], ["Sn", "3b", 0, 0, 0.5], ["O", "18f", 0.0155, 0.2871, 0.5892]], "relaxed_in": "r²SCAN", "starting_structure": "a calculated one from the Alexandria database"}, "ground_state": {"method": "r²SCAN", "program": "dft", "energy_above_hull_meV_per_atom": 99, "magnetic_order": "none"}, "notes_on_the_results": {"notes": ["Every transition is moved up by 0.94 eV, which makes the least direct gap 5.96 eV, as in HSE06. The band gap in HSE06 is 5.69 eV, and without phonons nothing is absorbed between the two.", "The transition across r²SCAN's least direct gap, at Γ, is allowed: its Kane energy 2|p|²/m is 7.52 eV, as a mean over polarisations (6.6 across c and 9.4 along c). That is summed over the 3 transitions within about 0.03 eV of the lowest.", "The polarisations' onsets lie close together: their spread, from where one reaches 1 per μm to where all do, is 0.01 eV.", "Up to 13 eV, the mean ε₂, smoothed by 0.1 eV, has peaks of 5.4 at 8.3 eV and 6.1 at 10.1 eV.", "The onsets share the error of HSE06's gap. In our tests on crystals other than halides to which it gave 4 to 6 eV, HSE06 missed 14 measured band gaps by 0.4 eV on average, nearly always too narrow, and 28 edges of absorption by as much, either way."]}, "run_times": {"this_property": ["HSE06 single point with band energies (10 atoms, 50 k-points, bands at 2 k-points): 15 s on 16 vCPUs (AMD EPYC).", "r²SCAN single point with independent-particle optics (10 atoms, 5×5×5 k-mesh, 87 bands, k·p interpolation between the k-points): 62 s on 4 vCPUs (Intel Xeon).", "r²SCAN single point with independent-particle optics (10 atoms, 5×5×5 k-mesh, 1 k-point for the optics, 35 empty bands): 14 s on 4 vCPUs (Intel Xeon).", "Together these used 9.1 vCPU-minutes."]}}